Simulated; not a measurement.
{"formula": "CsRb2GdF6", "space_group": "C2/m", "property": "band gap", "method": {"name": "HSE06, without phonons or spin–orbit coupling", "program": "dft", "known_error": "In our tests on 19 halides to which it gave over 6 eV, HSE06 was 2 eV narrower than the measured gap on average."}, "notes": ["The least direct gap is taken within one spin.", "HSE06 with spin–orbit coupling isn't set up here for magnets.", "Coordinates of k are in the reciprocal axes of the conventional cell.", "The remaining notes are on the crystal's structure and ground state.", "r²SCAN can choose the wrong magnetic order, or give one to a crystal that really has none."], "caution": "The crystal's structure or ground state is in some doubt; see the notes after the results.", "structure": {"cell": {"a": 11.615, "b": 6.81, "c": 6.912, "beta": 123.04}, "sites": [["Cs", "2a", 0, 0, 0], ["Rb", "4i", 0.2452, 0, 0.7179], ["Gd", "2d", 0, 0.5, 0.5], ["F", "4i", 0.2993, 0, 0.1618], ["F", "8j", 0.081, 0.2732, 0.3735]], "relaxed_in": "r²SCAN", "starting_structure": "a calculated one from the Alexandria database"}, "values": {"band_gap_eV": 7.64, "gap_type": "indirect, but nearly direct", "valence_top_at": "zone-boundary point k = (0.5, 0.5, −0.5)", "conduction_bottom_at": "Γ", "least_direct_gap_eV": 7.66, "least_direct_gap_at": "Γ", "band_gap_with_spin_orbit_eV": null}, "ground_state": {"method": "r²SCAN", "program": "dft", "energy_above_hull_meV_per_atom": 38, "band_gap_eV": 5.9, "magnetic_order": "ferromagnetic", "kind_of_order_is_decided_in_this_method": false}, "notes_on_the_results": {"notes": ["Both edges belong to the majority spin.", "The remaining notes are on the crystal's structure and ground state.", "The magnetic order is undecided, since the lowest states are too close to rank with confidence."]}, "run_times": {"this_property": ["HSE06 single point with band energies (10 atoms, 3×3×3 k-mesh, bands at 5 k-points, spin-polarised): 20 s on 16 vCPUs (Intel Xeon)."]}}